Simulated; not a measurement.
{"step": "NiCl2* + SiH3* → NiCl* + SiH3Cl*", "face": "δ-Ni₂Si(100)", "about": "Part of a network of reactions for the thermal atomic layer deposition of Ni2Si on itself. The slab was cut from the crystal at rev-vdW-DF2's lattice (a = 5.016, b = 3.715, c = 7.040 Å), and is 6.9 Å thick, with its lowest 44% of atoms held and Ni outermost. In rev-vdW-DF2 it had the lowest surface energy, by only 1 to 3%, of 57 endings of 9 low-index faces that aren't polar, each in its smallest cell, at chemical potentials midway between those of the film's equilibria with its two neighbouring solids. In rev-vdW-DF2's tests of this slab with Cl, CO and an adatom, a finer k-mesh than the energies' moved an energy of adsorption by up to 0.007 eV (0.5%), a wider cell (where the site was the same) by 0.009 eV (0.7%), and more held layers by 0.07 eV (5.0%), where the percentages are of those energies' mean size. The film is taken to be this form of the crystal, though it may grow in another, or be amorphous.", "method": "Plane-wave PAW DFT in our DFT code. rev-vdW-DF2 made the structures and vibrations, from starts that learned potentials proposed, and r²SCAN+rVV10, optB88-vdW and RPBE are single points on those structures. optB88-vdW is close kin to rev-vdW-DF2, so their agreement shows little, and RPBE has no dispersion, so it binds large fragments too weakly. A star marks what is adsorbed. Each fragment is alone in its cell on a clean face, where a film that grows is crowded and rough. Energies are electronic, with no zero-point energy unless they say so. The slab is Ni48Si24, with its lowest 32 atoms held, in a cell of 1.05 nm² by 22.5 Å, with a dipole correction. Its k-mesh is 2×2 shifted for structures and 3×3 for energies, which are extrapolated from a Gaussian smearing of 0.2 eV. Each energy had a search for lower electronic states. rev-vdW-DF2's also tested for a magnet, and the other methods have spin only where it found one. Wavenumbers are with the slab held still, so by the reduced mass the stretch of a bond to one of its atoms is too low, by up to about half where that atom is much the lighter. Reactants and products are each at their lowest found, and apart, from runs that aren't among those timed here. For a metal complex that any cycle doses, a whole silane, H2, O2, O3 and N2O, that is only among the forms in which it lands from the gas. Atoms count as bonded within 1.22 times the sum of their covalent radii plus 0.1 Å, and hollows of different stacking aren't told apart.", "search": "The learned potential PET-MAD began 18 scans and 40 guesses with the bonds half made, and refined the lowest, which it also tried at 24 other places. Another learned potential climbed from 32 copies of the lowest tops. DFT tried 4 of the lowest paths, and a lower one may exist. Moves between sites and conformers are taken to be faster than the step. One calculator jumped between all these structures, which is the likely cause of any warning on its trajectory's energy.", "known_errors": ["Against 15 barriers of small molecules on Ru, Rh, Ir and NiAl, derived from measurements (three are those of functionals that match molecular beams, one of them RPBE), the mean absolute error was 0.41 eV (46% of the mean size) in rev-vdW-DF2, 0.50 (55%) in r²SCAN+rVV10, 0.35 (39%) in optB88-vdW and 0.16 (18%) in RPBE. On average rev-vdW-DF2 put the 7 from the gas 0.56 eV (77%) too low, the 5 splittings on the surface 0.29 eV (31%) too low and the 3 recombinations 0.28 eV (22%) too high. In rev-vdW-DF2, 29 differences between them of over 0.2 eV (0.87 on average) were 58% off, and 86% had the right sign. So rev-vdW-DF2 missed our pass mark (0.2 eV and 25%, with differences under 50% off and 85% right in sign). RPBE met it. Trends between faces are barely tested. No measured case had a halogen, a precursor or a large ligand, or was on Mo or a silicide.", "In all 26 whole reactions that were checked against tabulated enthalpies (of metal halides, carbonyls and RuO₄), all four methods put the way from the gaseous precursor to the film too far uphill, by a mean 1.6 to 1.9 eV a molecule (47% to 57% of the mean size). Their spread doesn't show this error, and how it's shared among the steps is unknown.", "A random 162 steps were searched again on PET-MAD alone, about three times as hard and from another seed. In rev-vdW-DF2 its top was over 0.1 eV lower (about 14% of a typical barrier) in 24, and that much higher in 11. Only 10 of the lower ones were converged saddles that lead to the products, and those were at most 0.5 eV lower.", "As a test of the program alone, VASP made r²SCAN+rVV10 single points on the same structures for 1099 steps of smaller fragments without spin. Its barriers differed from our DFT code's by a mean 0.004 eV (0.6% of their mean size), and by at most 0.03."], "outcome": "The top is a saddle that was converged on DFT's forces, with a negative curvature along its mode. DFT relaxations from its two sides gave the structures before and after it. Those could stop at 0.05 eV/Å, so either may be a shelf and no true minimum.", "top_above_the_reactants_eV": {"rev-vdW-DF2": 1.07, "r²SCAN+rVV10": 1.25, "optB88-vdW": 0.92, "RPBE": 0.96, "range": "0.33 eV, 31% of their mean size (0.33 eV without RPBE)"}, "reaction_energy_eV": {"rev-vdW-DF2": 0.38, "r²SCAN+rVV10": 0.45, "optB88-vdW": 0.33, "RPBE": 0.31, "range": "0.14 eV, 38% of their mean size (0.12 eV without RPBE)", "signs": "agree"}, "rates": {"about": "By transition-state theory, at kT/h over the highest in free energy of the top and the two sides, with no tunnelling, diffusion or count of equivalent paths. Where two fragments meet, a constant is per site, and is to be multiplied by both coverages. The adsorbate's atoms vibrate harmonically on a rigid slab, with imaginary modes and those under 50 cm⁻¹ raised to that, which understates the entropy of what is loosely bound.", "°C": [200, 300, 400], "forward": {"rev-vdW-DF2_zero_point_change_to_the_top_eV": 0.0, "rev-vdW-DF2_prefactor_over_the_top_at_300_°C_per_s": "1.1e+13", "log10_rate_constant_per_s": {"rev-vdW-DF2": [1.6, 3.7, 5.1], "r²SCAN+rVV10": [-0.3, 2.0, 3.7], "optB88-vdW": [3.2, 5.0, 6.2], "RPBE": [2.7, 4.6, 5.9], "range": [3.5, 3.0, 2.5], "range_without_RPBE": [3.5, 3.0, 2.5]}}, "backward": {"rev-vdW-DF2_zero_point_change_to_the_top_eV": 0.01, "rev-vdW-DF2_prefactor_over_the_top_at_300_°C_per_s": "9.7e+12", "log10_rate_constant_per_s": {"rev-vdW-DF2": [5.6, 6.9, 7.8], "r²SCAN+rVV10": [4.4, 5.9, 7.0], "optB88-vdW": [6.6, 7.7, 8.5], "RPBE": [6.0, 7.2, 8.1], "range": [2.2, 1.8, 1.5], "range_without_RPBE": [2.2, 1.8, 1.5]}}}, "in_rev-vdW-DF2": {"apart": {"NiCl2*": "Ni to 2 Ni and 2 Si; Cl to 1 Ni; Cl to 2 Ni", "SiH3*": "Si to 3 Ni; H to 1 Ni (×2)", "NiCl*": "Ni to 2 Ni and 2 Si; Cl to 2 Ni", "SiH3Cl*": "Si to 2 Ni; H to 1 Ni (×2); Cl to 1 Ni"}, "along_the_path": {"before": {"eV_against_the_top_on_the_structures_mesh": -0.15, "parting_Ni1–Cl3_Å": 2.35, "forming_Cl3–Si4_Å": 3.1, "bonded": "Ni to 2 Ni and 2 Si; Cl to 1 Ni (×2); Si to 2 Ni; H to 1 Ni"}, "top": {"eV_against_the_top_on_the_structures_mesh": 0.0, "parting_Ni1–Cl3_Å": 2.94, "forming_Cl3–Si4_Å": 2.52, "bonded": "Ni to 2 Ni and 2 Si; Cl to 1 Ni (×2); Si to 2 Ni; H to 1 Ni"}, "after": {"eV_against_the_top_on_the_structures_mesh": -0.17, "parting_Ni1–Cl3_Å": 3.82, "forming_Cl3–Si4_Å": 2.21, "bonded": "Ni to 3 Ni and 2 Si; Cl to 1 Ni (×2); Si to 2 Ni; H to 1 Ni and 1 Si"}}, "at_the_top": {"bonds_to_the_slab_Å": {"Ni1–Si(s)": [2.26, 2.33], "Ni1–Ni(s)": [2.46, 2.66], "Cl2–Ni(s)": [2.25], "Cl3–Ni(s)": [2.24], "Si4–Ni(s)": [2.3, 2.3], "H7–Ni(s)": [1.56]}, "own_bonds_Å": {"Ni1–Cl2": 2.25, "Cl3–Si4": 2.52, "Si4–H5": 1.49, "Si4–H6": 1.49, "Si4–H7": 1.78}, "bader_charge_e": -0.52, "bader_charges_e": {"Ni1": 0.13, "Cl2": -0.49, "Cl3": -0.52, "Si4": 1.99, "H5": -0.63, "H6": -0.63, "H7": -0.38}, "work_function_eV": {"clean": 4.95, "with_it": 5.24}, "d_band_centre_of_the_bonded_atoms_when_clean_eV": -1.58, "largest_move_of_a_slab_atom_Å": 0.48, "wavenumbers_cm-1": "83i 58 59 92 116 133 187 196 203 255 276 309 405 497 666 713 870 899 1637 2161 2181", "structure_Å": "Ni1 0.00 0.00 0.56; Cl2 -0.20 1.72 1.99; Cl3 2.42 -0.48 2.17; Si4 4.01 1.45 1.86; H5 3.17 2.37 2.68; H6 5.02 0.73 2.68; H7 5.12 2.68 1.20; Ni(s) -0.71 -0.87 -1.84; Ni(s) 1.02 0.94 -1.47; Si(s) -1.31 1.26 -0.78; Si(s) 1.43 -1.29 -0.75; Ni(s) 0.28 2.79 0.07; Ni(s) 2.96 0.32 0.15; Ni(s) 4.71 2.16 -0.21"}}, "notes": ["Past the top further bonds part, to give NiCl* + SiH2Cl* + H*, so the path doesn't end at the equation's products, and any backward rate follows only from detailed balance."], "run_times": ["a search for a fragment's poses with the learned potential PET-MAD (75 atoms): 474 s on 16 vCPUs (AMD EPYC).", "a search for a step's saddles with the learned potential PET-MAD (79 atoms): 1,431 s on 16 vCPUs (Intel Xeon).", "rev-vdW-DF2 search for a saddle and its ends in our DFT code, with the learned potential PET-MAD choosing the steps, 2 runs (79 atoms): 253 to 453 s each on 16 vCPUs (AMD EPYC).", "rev-vdW-DF2 relaxation of a slab in our DFT code (72 atoms): 23 s on 16 vCPUs (AMD EPYC).", "rev-vdW-DF2 single point on a slab in our DFT code, with a search for lower electronic states, 3 runs (72 to 79 atoms): 21 to 240 s each on 16 vCPUs (AMD EPYC).", "r²SCAN+rVV10 single point on a slab in our DFT code, with a search for lower electronic states, 2 runs (72 to 79 atoms): 89 to 233 s each on 16 vCPUs (AMD EPYC).", "optB88-vdW single point on a slab in our DFT code, with a search for lower electronic states, 2 runs (72 to 79 atoms): 32 to 44 s each on 16 vCPUs (AMD EPYC).", "RPBE single point on a slab in our DFT code, with a search for lower electronic states, 2 runs (72 to 79 atoms): 26 to 28 s each on 16 vCPUs (AMD EPYC).", "searches for saddles and their ends with a learned potential, and not DFT (79 atoms): 21 s on one shared H100.", "rev-vdW-DF2 force constants of an adsorbate by finite differences in our DFT code, 2 runs (79 atoms): 263 to 471 s each on 16 vCPUs (AMD EPYC, Intel Xeon)."]}